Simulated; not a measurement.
{"material": "amorphous Zn₀.₉Hf₀.₁O₁.₁ on 4H-SiC", "family": "amorphous insulators on GaN and silicon carbide", "design": {"channel": "4H-SiC", "host": "Zn", "guest": "Hf", "share": 0.1, "nitrogen": 0}, "what": "one cell of amorphous Zn₀.₉Hf₀.₁O₁.₁", "formula": "Hf6Zn58O70", "method": "Quenched from the melt with the learned potential PET-MAD, which also gave the vibrations, and relaxed with its cell in r²SCAN (our DFT code). The gap with vibrations is from one snapshot, so its difference from the gap at rest is noisy. A gap is at Γ. It passes over one filled level for every 20 anions, and up to as many empty ones that are spread over fewer than ten atoms. The optical permittivity is from r²SCAN in VASP.", "check_against_measurements": {"summary": "Barriers for holes were compared with 18 photoemission values from three groups, mostly of simple oxides on GaN. A change of insulator within one group's values was 0.63 eV off, against 1.03 eV for predicting no change, but among the metal oxides alone it was hardly better than predicting no change. Barriers for electrons failed the same check (1.6 eV off, no better than no change), and oxynitrides, the interface's own dipole and the other properties are unchecked.", "properties": {"barrier for holes": {"bar": "missed, with an error in a change of 0.63 eV, where 0.5 was allowed and predicting no change gives 1.03", "least_change_taken_as_resolved": "0.65 eV"}}, "failed": {"barrier for electrons": "an error in a change of 1.63 eV, against a bar of 0.50 and 1.60 for predicting no change"}}, "known_limit": "Against 12 measured cases on GaN and SiC, ten of this method's conduction edges were within about 0.8 eV, as often high as low. MgO's was about 3 eV too low, and that of an oxide of Al and Ti 1.5 eV too high. So a change in the barrier for electrons between insulators was no better than predicting none.", "caveats": ["By our own rule, a cell is partly crystallised if its cations' strongest Bragg peak is over half a perfect crystal's. Glassy ones have 0.15 to 0.4 of it, and some lie between.", "The hybrid's gaps of these glasses can miss those of real films by about 2 eV either way. Silica's is 9.9 eV against a measured 8.9 (Afanas'ev and Stesmans, 2000), and MgO's barriers on GaN are 2.3 eV for holes and 0.1 for electrons, against a measured 1.2 and 2.8 (Supardan and colleagues, 2019)."], "quench_ps": 15.6, "partly_crystallised": false, "density_g_cm3": 5.881, "optical_permittivity_zz": 3.997, "gap_ev": {"r2scan": 1.784, "hse06": 3.002, "dielectric_dependent_pbe0": 3.727, "dielectric_dependent_pbe0_with_vibrations": 3.537}, "cations": {"Hf": {"anions_around": 6.333, "median_bond_angstrom": 2.117}, "Zn": {"anions_around": 3.931, "median_bond_angstrom": 1.978}}, "largest_force_left_ev_angstrom": 0.021, "structure_from_learned_potential": {"lattice_angstrom": [[11.905, 0.0, 0.0], [0.0, 11.905, 0.0], [0.0, 0.0, 11.905]], "sites_fractional": [["Zn", 0.8298, 0.005, 0.1001], ["Zn", 0.3423, 0.3697, 0.4682], ["O", 0.0572, 0.4151, 0.3974], ["O", 0.366, 0.3429, 0.0324], ["O", 0.2195, 0.5259, 0.9215], ["O", 0.7593, 0.6029, 0.1371], ["Zn", 0.0232, 0.435, 0.5684], ["Zn", 0.4105, 0.9064, 0.8516], ["Zn", 0.9774, 0.6831, 0.9157], ["O", 0.0936, 0.8703, 0.5992], ["O", 0.7357, 0.0369, 0.8376], ["Zn", 0.5213, 0.297, 0.0635], ["O", 0.8565, 0.44, 0.5578], ["Zn", 0.0223, 0.9391, 0.4645], ["Zn", 0.6228, 0.8879, 0.1894], ["O", 0.3495, 0.7547, 0.2972], ["Zn", 0.5107, 0.9958, 0.6237], ["O", 0.4974, 0.1728, 0.1664], ["Zn", 0.3832, 0.2237, 0.2744], ["O", 0.7538, 0.4068, 0.3279], ["O", 0.7137, 0.4935, 0.7404], ["O", 0.7083, 0.7801, 0.2853], ["O", 0.8649, 0.718, 0.6805], ["Zn", 0.3874, 0.4807, 0.1294], ["O", 0.3024, 0.5191, 0.4236], ["O", 0.705, 0.8969, 0.0535], ["O", 0.4612, 0.4017, 0.7839], ["Zn", 0.0212, 0.7458, 0.67], ["Zn", 0.1177, 0.523, 0.7821], ["O", 0.748, 0.1411, 0.1598], ["O", 0.2913, 0.7187, 0.5362], ["Zn", 0.7965, 0.7542, 0.0794], ["Hf", 0.066, 0.2342, 0.3876], ["O", 0.0081, 0.4098, 0.7394], ["O", 0.8053, 0.2232, 0.6273], ["Zn", 0.0531, 0.8032, 0.1546], ["Zn", 0.1892, 0.0752, 0.2094], ["Zn", 0.2092, 0.5866, 0.5562], ["Zn", 0.8675, 0.4925, 0.0899], ["O", 0.0516, 0.8052, 0.3432], ["Zn", 0.3929, 0.7635, 0.1361], ["O", 0.2335, 0.4696, 0.6684], ["Zn", 0.8882, 0.1028, 0.8655], ["Zn", 0.2409, 0.6937, 0.8889], ["O", 0.4535, 0.0652, 0.4831], ["Zn", 0.5279, 0.2235, 0.5033], ["Zn", 0.7211, 0.0146, 0.4469], ["Zn", 0.4351, 0.0509, 0.0786], ["O", 0.6726, 0.1744, 0.4228], ["Zn", 0.591, 0.1225, 0.8675], ["O", 0.8669, 0.3313, 0.1035], ["Zn", 0.6115, 0.5546, 0.0926], ["Zn", 0.7212, 0.0953, 0.6823], ["Hf", 0.7644, 0.3133, 0.4828], ["O", 0.3172, 0.822, 0.9601], ["Hf", 0.111, 0.5182, 0.0647], ["O", 0.4956, 0.8135, 0.4569], ["O", 0.2859, 0.9292, 0.443], ["O", 0.4528, 0.63, 0.0768], ["Zn", 0.9171, 0.4748, 0.3292], ["O", 0.8968, 0.2418, 0.3871], ["O", 0.8642, 0.6197, 0.3911], ["O", 0.3275, 0.0734, 0.3018], ["Zn", 0.7029, 0.8819, 0.8895], ["O", 0.3494, 0.2519, 0.5805], ["Zn", 0.6224, 0.5228, 0.6], ["Zn", 0.6127, 0.4134, 0.8476], ["Zn", 0.9883, 0.3602, 0.898], ["Hf", 0.4358, 0.9373, 0.3518], ["O", 0.6225, 0.5572, 0.9308], ["O", 0.0982, 0.6868, 0.8021], ["Zn", 0.7716, 0.2418, 0.0057], ["Zn", 0.2423, 0.9335, 0.0391], ["O", 0.5487, 0.1437, 0.7018], ["Zn", 0.2723, 0.8682, 0.598], ["O", 0.1082, 0.0781, 0.4426], ["O", 0.1733, 0.9113, 0.1814], ["O", 0.4684, 0.3171, 0.3729], ["Zn", 0.2101, 0.8358, 0.3307], ["Zn", 0.8175, 0.265, 0.2438], ["O", 0.2385, 0.5046, 0.1779], ["O", 0.4876, 0.0183, 0.9306], ["O", 0.8648, 0.9425, 0.4333], ["O", 0.6322, 0.7744, 0.7844], ["Zn", 0.5769, 0.4292, 0.3279], ["Zn", 0.4828, 0.6328, 0.917], ["Hf", 0.4142, 0.66, 0.4319], ["Zn", 0.2054, 0.2996, 0.6769], ["O", 0.6867, 0.6766, 0.558], ["O", 0.6756, 0.959, 0.5982], ["O", 0.9779, 0.0735, 0.7375], ["Zn", 0.0106, 0.6801, 0.4243], ["Zn", 0.8374, 0.6057, 0.5622], ["O", 0.0486, 0.6049, 0.5583], ["O", 0.8279, 0.7397, 0.9197], ["Zn", 0.4949, 0.7364, 0.6895], ["O", 0.5615, 0.5927, 0.3576], ["Zn", 0.0036, 0.2258, 0.0888], ["O", 0.3845, 0.6595, 0.8001], ["O", 0.9317, 0.0985, 0.0181], ["Zn", 0.3855, 0.5226, 0.7016], ["Zn", 0.8339, 0.3833, 0.7289], ["O", 0.2679, 0.0918, 0.0556], ["O", 0.0751, 0.1857, 0.2267], ["O", 0.4169, 0.8817, 0.6937], ["O", 0.9028, 0.8591, 0.1546], ["Zn", 0.7358, 0.6396, 0.8245], ["O", 0.275, 0.2622, 0.8184], ["Zn", 0.4223, 0.2435, 0.7336], ["O", 0.5422, 0.4282, 0.1641], ["Zn", 0.7255, 0.6094, 0.2989], ["Zn", 0.2413, 0.2351, 0.9825], ["O", 0.0949, 0.6904, 0.0474], ["O", 0.6038, 0.9825, 0.3257], ["Zn", 0.6232, 0.1345, 0.2637], ["Zn", 0.3302, 0.4101, 0.8873], ["Zn", 0.9639, 0.2047, 0.6523], ["O", 0.4559, 0.9104, 0.1737], ["O", 0.8558, 0.2747, 0.8595], ["O", 0.2515, 0.0452, 0.6385], ["O", 0.6225, 0.271, 0.9386], ["O", 0.4771, 0.5999, 0.5916], ["O", 0.6161, 0.3738, 0.5347], ["O", 0.9654, 0.5175, 0.9573], ["O", 0.0833, 0.2704, 0.571], ["Zn", 0.7354, 0.8131, 0.6504], ["Zn", 0.1054, 0.0131, 0.6802], ["O", 0.1054, 0.3325, 0.0112], ["Zn", 0.1821, 0.4699, 0.3184], ["Zn", 0.8585, 0.8474, 0.309], ["Hf", 0.2797, 0.1057, 0.4837], ["O", 0.2406, 0.2607, 0.3834], ["Zn", 0.6429, 0.7558, 0.4294], ["O", 0.0012, 0.5104, 0.1934]]}, "structure_after_r2scan": {"lattice_angstrom": [[12.232, 0.067, -0.241], [0.067, 11.383, -0.039], [-0.241, -0.039, 12.137]], "sites_fractional": [["Zn", 0.8274, 0.999, 0.1102], ["Zn", 0.3411, 0.3707, 0.4697], ["O", 0.06, 0.4232, 0.3948], ["O", 0.3726, 0.3378, 0.0301], ["O", 0.2194, 0.5299, 0.9225], ["O", 0.7637, 0.5921, 0.1268], ["Zn", 0.0205, 0.4344, 0.565], ["Zn", 0.3834, 0.9412, 0.8357], ["Zn", 0.9781, 0.6887, 0.9135], ["O", 0.0894, 0.8767, 0.5967], ["O", 0.7382, 0.0368, 0.836], ["Zn", 0.5253, 0.2871, 0.0629], ["O", 0.8588, 0.4472, 0.5592], ["Zn", 0.0168, 0.9418, 0.46], ["Zn", 0.6199, 0.8782, 0.1855], ["O", 0.3465, 0.763, 0.3136], ["Zn", 0.5193, 0.9977, 0.6172], ["O", 0.5009, 0.1613, 0.1654], ["Zn", 0.3937, 0.2167, 0.2659], ["O", 0.7707, 0.4242, 0.3269], ["O", 0.7051, 0.4873, 0.7433], ["O", 0.6944, 0.7549, 0.2801], ["O", 0.866, 0.7281, 0.6712], ["Zn", 0.3904, 0.4704, 0.1345], ["O", 0.2902, 0.5252, 0.4327], ["O", 0.6994, 0.8926, 0.053], ["O", 0.4586, 0.4021, 0.7923], ["Zn", 0.0173, 0.7538, 0.6702], ["Zn", 0.114, 0.5146, 0.7845], ["O", 0.749, 0.1394, 0.1659], ["O", 0.2904, 0.7193, 0.5632], ["Zn", 0.7955, 0.7487, 0.0743], ["Hf", 0.0652, 0.2338, 0.3866], ["O", 0.0036, 0.3969, 0.7394], ["O", 0.8123, 0.2262, 0.6251], ["Zn", 0.0451, 0.8018, 0.1657], ["Zn", 0.1936, 0.083, 0.2023], ["Zn", 0.2049, 0.5839, 0.5655], ["Zn", 0.8808, 0.494, 0.0795], ["O", 0.064, 0.8055, 0.341], ["Zn", 0.4045, 0.7376, 0.1739], ["O", 0.2329, 0.4698, 0.6815], ["Zn", 0.8889, 0.0975, 0.8644], ["Zn", 0.2367, 0.7021, 0.8677], ["O", 0.4565, 0.0757, 0.4807], ["Zn", 0.5399, 0.2249, 0.4859], ["Zn", 0.7248, 0.0058, 0.4446], ["Zn", 0.4283, 0.0379, 0.0758], ["O", 0.68, 0.1756, 0.4152], ["Zn", 0.5934, 0.1158, 0.8701], ["O", 0.8712, 0.3291, 0.1056], ["Zn", 0.616, 0.5397, 0.0914], ["Zn", 0.7198, 0.105, 0.6846], ["Hf", 0.7763, 0.315, 0.4784], ["O", 0.263, 0.8652, 0.8999], ["Hf", 0.1187, 0.522, 0.062], ["O", 0.4965, 0.818, 0.4687], ["O", 0.2955, 0.9314, 0.4486], ["O", 0.4519, 0.6234, 0.0801], ["Zn", 0.9324, 0.4865, 0.3163], ["O", 0.8989, 0.243, 0.385], ["O", 0.8803, 0.6419, 0.3815], ["O", 0.3258, 0.0734, 0.3017], ["Zn", 0.7084, 0.8779, 0.8892], ["O", 0.3462, 0.2567, 0.5857], ["Zn", 0.6251, 0.5253, 0.5991], ["Zn", 0.6104, 0.4077, 0.8493], ["Zn", 0.989, 0.3517, 0.8976], ["Hf", 0.4394, 0.9376, 0.3546], ["O", 0.6172, 0.5592, 0.9342], ["O", 0.0878, 0.6844, 0.8003], ["Zn", 0.7778, 0.2348, 0.0058], ["Zn", 0.2202, 0.9209, 0.0322], ["O", 0.5548, 0.1476, 0.7081], ["Zn", 0.2713, 0.8791, 0.6027], ["O", 0.114, 0.0731, 0.4365], ["O", 0.1684, 0.9119, 0.1751], ["O", 0.4561, 0.3194, 0.3709], ["Zn", 0.2103, 0.8574, 0.329], ["Zn", 0.8212, 0.269, 0.2421], ["O", 0.2436, 0.4984, 0.1786], ["O", 0.4784, 0.028, 0.9287], ["O", 0.8639, 0.9322, 0.426], ["O", 0.6374, 0.7738, 0.7767], ["Zn", 0.567, 0.4337, 0.3386], ["Zn", 0.4768, 0.6319, 0.9254], ["Hf", 0.4032, 0.6653, 0.4534], ["Zn", 0.2088, 0.2913, 0.6747], ["O", 0.691, 0.6704, 0.545], ["O", 0.6784, 0.9664, 0.594], ["O", 0.0012, 0.0919, 0.7623], ["Zn", 0.0316, 0.683, 0.4293], ["Zn", 0.8437, 0.6191, 0.5483], ["O", 0.049, 0.6058, 0.5631], ["O", 0.8274, 0.7379, 0.9176], ["Zn", 0.492, 0.7444, 0.704], ["O", 0.5261, 0.593, 0.3665], ["Zn", 0.0043, 0.2236, 0.0886], ["O", 0.3844, 0.6666, 0.8069], ["O", 0.9158, 0.0974, 0.0206], ["Zn", 0.3843, 0.5251, 0.7052], ["Zn", 0.8307, 0.3863, 0.7294], ["O", 0.2687, 0.0872, 0.0586], ["O", 0.075, 0.1887, 0.2274], ["O", 0.4209, 0.8963, 0.6907], ["O", 0.8935, 0.8483, 0.1677], ["Zn", 0.7274, 0.6345, 0.8302], ["O", 0.2783, 0.2554, 0.818], ["Zn", 0.423, 0.2407, 0.7335], ["O", 0.5481, 0.421, 0.1736], ["Zn", 0.743, 0.5903, 0.287], ["Zn", 0.2437, 0.2292, 0.9764], ["O", 0.0915, 0.6993, 0.047], ["O", 0.6041, 0.9722, 0.3267], ["Zn", 0.6289, 0.1269, 0.2601], ["Zn", 0.3299, 0.4096, 0.888], ["Zn", 0.9723, 0.2226, 0.6708], ["O", 0.4562, 0.8992, 0.1775], ["O", 0.8515, 0.2771, 0.861], ["O", 0.2467, 0.0539, 0.6378], ["O", 0.6279, 0.2683, 0.9468], ["O", 0.4798, 0.6005, 0.604], ["O", 0.6242, 0.3823, 0.5079], ["O", 0.9733, 0.5162, 0.9541], ["O", 0.0823, 0.2697, 0.5691], ["Zn", 0.7301, 0.8115, 0.6445], ["Zn", 0.1079, 0.016, 0.6879], ["O", 0.1077, 0.3253, 0.0087], ["Zn", 0.1867, 0.4634, 0.3156], ["Zn", 0.8485, 0.8124, 0.3177], ["Hf", 0.281, 0.1108, 0.4841], ["O", 0.233, 0.265, 0.3904], ["Zn", 0.6234, 0.7322, 0.4156], ["O", 0.0115, 0.5169, 0.1857]]}, "run_times": ["r²SCAN and HSE06 on the channel's crystal in our DFT code (8 atoms): 8 s on 16 vCPUs (Intel Xeon).", "melt, quench and vibrations of the glass with PET-MAD, 6 runs (134 atoms): 1,139 to 3,505 s each on 4 vCPUs (AMD EPYC, Intel Xeon).", "r²SCAN relaxation of the glass in our DFT code, 6 runs (134 atoms): 157 to 312 s each on 16 vCPUs (AMD EPYC, Intel Xeon).", "levels of the glass in our DFT code, once with HSE06 and twice with dielectric-dependent PBE0, 6 runs (134 atoms): 590 to 1,061 s each on 16 vCPUs (AMD EPYC, Intel Xeon).", "melt and quench of the insulator on the channel with PET-MAD, 10 runs (306 atoms): 820 to 2,465 s each on 16 vCPUs (AMD EPYC, Intel Xeon).", "r²SCAN relaxation of the stack in our DFT code, 10 runs (402 atoms): 261 to 783 s each on 16 vCPUs (AMD EPYC, Intel Xeon)."]}